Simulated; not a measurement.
{"formula": "NaZnAs", "space_group": "P4/nmm", "property": "Seebeck coefficient against doping and temperature", "of": {"carriers": "electrons"}, "method": {"name": "Boltzmann equation at a constant relaxation time, on r²SCAN's bands with spin–orbit coupling", "program": "The DFT code and BoltzTraP2 26.3.1", "known_error": "In our tests on 18 doped crystals with gaps under 1 eV in r²SCAN, it missed 76 measured coefficients by 24 μV/K in the median, and nine in ten by under 100."}, "notes": ["BoltzTraP2 interpolated the bands from 277 k-points that symmetry leaves distinct, and misses further points near the edges by about 1 meV.", "Each mass is that of one parabolic band with as many electrons and the same conductivity or Seebeck coefficient. Those are of the electrons alone, and count the undoped crystal's own among them.", "While one sign of carrier conducts, the coefficient depends on how the relaxation time changes with energy, and not on its length. The second set of values has scattering in proportion to the density of states, which in doped crystals missed measurements by more, nearly always falling short, and sometimes had the wrong sign.", "Doping only moves the Fermi level in the static crystal's bands, which is crude at 10²¹ per cm³. Phonon drag and polarons are left out, and whether the crystal can be so doped or so heated isn't calculated."], "caution": "Some of these results are doubtful; see the notes after them.", "values": {"net_doping_per_cm3": [1e+18, 1e+19, 1e+20, 1e+21], "seebeck_coefficient_microvolt_per_K": {"300 K": [-413, -224, -72, null], "600 K": [-503, -307, -127, null], "900 K": [-469, -359, -175, -95]}, "seebeck_coefficient_with_scattering_by_density_of_states_microvolt_per_K": {"300 K": [-351, -169, -56, null], "600 K": [-453, -260, -96, null], "900 K": [-475, -308, -125, 0]}, "seebeck_coefficient_by_axis_microvolt_per_K": {"a": {"300 K": [-413, -224, -71, null], "600 K": [-502, -306, -125, null], "900 K": [-467, -356, -172, -90]}, "c": {"300 K": [-406, -224, -125, null], "600 K": [-564, -372, -200, null], "900 K": [-526, -459, -273, -138]}}, "conductivity_over_relaxation_time_1e18_per_ohm_m_s": {"300 K": [0.11, 1.1, 10, null], "600 K": [0.11, 1.1, 10, null], "900 K": [0.12, 1.0, 9.5, 76]}, "conductivity_over_relaxation_time_by_axis_1e18_per_ohm_m_s": {"a": {"300 K": [0.17, 1.6, 15, null], "600 K": [0.16, 1.6, 15, null], "900 K": [0.17, 1.5, 14, 100]}, "c": {"300 K": [0.0051, 0.049, 0.59, null], "600 K": [0.006, 0.061, 0.79, null], "900 K": [0.01, 0.084, 1.0, 23]}}, "undoped_seebeck_coefficient_microvolt_per_K": {"600 K": -224, "900 K": -151}, "undoped_seebeck_coefficient_with_scattering_by_density_of_states_microvolt_per_K": {"600 K": -532, "900 K": -429}, "undoped_seebeck_coefficient_by_axis_microvolt_per_K": {"a": {"600 K": -239, "900 K": -154}, "c": {"600 K": 241, "900 K": -81}}, "undoped_conductivity_over_relaxation_time_1e18_per_ohm_m_s": {"600 K": 0.0017, "900 K": 0.057}, "undoped_conductivity_over_relaxation_time_by_axis_1e18_per_ohm_m_s": {"a": {"600 K": 0.0025, "900 K": 0.083}, "c": {"600 K": 0.00016, "900 K": 0.0056}}, "undoped_carriers_of_each_sign_per_cm3": {"600 K": 1.1e+16, "900 K": 3.7e+17}, "fermi_level_above_the_conduction_band_bottom_eV": {"300 K": [-0.06, 0.01, 0.14, null], "600 K": [-0.17, -0.05, 0.12, null], "900 K": [-0.3, -0.13, 0.09, 0.5]}, "conductivity_mass_in_electron_masses": {"300 K": [0.25, 0.25, 0.27, null], "600 K": [0.27, 0.27, 0.28, null], "900 K": [0.28, 0.28, 0.3, 0.37]}, "seebeck_mass_in_electron_masses": {"300 K": [0.53, 0.55, 0.54, null], "600 K": [0.54, 0.54, 0.52, null], "900 K": [0.55, 0.55, 0.55, 1.1]}, "highest_power_factor_over_relaxation_time_1e10_W_per_m_K2_s": {"300 K": 7.4, "600 K": 32, "900 K": 69}, "doping_at_that_power_factor_per_cm3": {"300 K": 8e+20, "600 K": 9e+20, "900 K": 1e+21}, "seebeck_coefficient_at_that_power_factor_microvolt_per_K": {"300 K": -34, "600 K": -68, "900 K": -95}, "with_a_coefficient_of_at_least_100_microvolt_per_K": {"highest_power_factor_over_relaxation_time_1e10_W_per_m_K2_s": {"300 K": 6.9, "600 K": 16, "900 K": 54}, "doping_at_that_power_factor_per_cm3": {"300 K": 4e+19, "600 K": 7e+19, "900 K": 7e+20}, "seebeck_coefficient_at_that_power_factor_microvolt_per_K": {"300 K": -134, "600 K": -154, "900 K": -100}}, "gap_of_these_bands_eV": 0.85}, "structure": {"origin_choice": 2, "cell": {"a": 4.141, "c": 7.053}, "sites": [["Na", "2c", 0.25, 0.25, 0.3512], ["Zn", "2a", 0.75, 0.25, 0], ["As", "2c", 0.25, 0.25, 0.7829]], "relaxed_in": "r²SCAN", "starting_structure": "a calculated one from the Materials Project"}, "ground_state": {"method": "r²SCAN", "program": "dft", "energy_above_hull_meV_per_atom": 0, "magnetic_order": "none"}, "notes_on_the_results": {"notes": ["The undoped crystal's own electrons and holes change the coefficient by 10 μV/K or more up to 10¹⁸ per cm³ at 900 K, and the second set's often at heavier doping and lower temperature too. Those values hang on the gap, and on giving electrons and holes the same relaxation time. r²SCAN usually makes a gap too narrow.", "The bands have a gap of 0.85 eV, against a gap of 0.94 eV without spin–orbit coupling.", "Within 0.3 eV of their bottom, the conduction bands have minima at Γ (one valley) and at Γ (one valley, 0.10 eV higher).", "The undoped values hang on the gap, and the coefficient above all on the assumption that electrons and holes have the same relaxation time. At 600 K they hold only for a perfect crystal, since a real one's defects can outnumber so few carriers. At 300 K the gap is too wide for the sums to give them.", "A null Seebeck coefficient at one doping is where the Fermi level would lie over 0.5 eV beyond the gap, which wasn't calculated.", "The values without an axis are for grains of all orientations side by side. It can conduct under 5% as well along c as it does at best, so the coefficient there is of little use, and a few carriers of the other sign can set it.", "The highest power factor is sought among the dopings of 10¹⁷ to 10²¹ per cm³ that give the coefficient the carriers' own sign, and leave the Fermi level within 0.5 eV of the gap. At 300, 600 and 900 K it is still rising at one of those limits. At 300, 600 and 900 K its coefficient is under 100 μV/K in size, so the carriers' own conduction of heat would leave a poor thermoelectric.", "The remaining notes are on the crystal's structure and ground state.", "At its size, the gap in r²SCAN is typically 20 to 40% too narrow, by our tests, and can be under half the real one."]}, "run_times": {"this_property": ["r²SCAN+SOC single point with band energies, 4 runs (6 atoms, 150 k-points): from 8 s (bands at 42 k-points) to 13 s (bands at 119 k-points) on 16 vCPUs (AMD EPYC), summing to 40 s.", "BoltzTraP2, band interpolation and Boltzmann transport (6 atoms, 7 bands, 277 irreducible k-points): 9 s on 4 vCPUs (Intel Xeon).", "BoltzTraP2, band interpolation and search for valleys (6 atoms, 7 bands, 277 irreducible k-points): 9 s on 4 vCPUs (Intel Xeon).", "Together these used 12 vCPU-minutes."]}}